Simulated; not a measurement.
{"formula": "Y2WO6", "space_group": "P2/c", "property": "phonon spectrum", "method": {"name": "harmonic phonons by finite displacements in r²SCAN", "program": "The DFT code for the forces and phonopy 4.13 for the interpolation, with our own scripts for the force constants and sums", "known_error": "In our tests of r²SCAN on insulators without moments, the highest optical frequency at Γ, without any longitudinal shift, was typically 1.3% from the measured one (91 crystals) and the entropy at 298 K 1.2% (62), with nine in ten within about 6 and 4%, but one soft polar mode was 30% too low."}, "notes": ["The force constants are from frozen waves at 8 distinct wavevectors, on a superlattice that is at least 10 Å across.", "The LO–TO splitting is from Born charges and ε∞ found by perturbation theory with r²SCAN.", "The optical frequencies at Γ are without the shift of the longitudinal modes.", "The sums over the modes are given whether or not the crystal survives to each temperature, and leave out anharmonicity and thermal expansion.", "An instability between the calculated wavevectors could be missed, as could a weak one to a uniform strain.", "The Debye temperature is that of a Debye spectrum with the same mean frequency, and can lie far from the usual one, which rests on the sound waves.", "The dispersion's lines are in the reciprocal axes of the conventional cell, and run from Γ up to the wave that doubles the primitive cell. A point with * is interpolated, which is least sure for the lowest branches, and can make a real mode imaginary. At ζ = 0 the longitudinal modes have their shift for that direction. Only the lowest and the highest modes are listed, and … stands for the rest.", "Wavevectors q are in the reciprocal axes of the conventional cell.", "The values leave out spin–orbit coupling.", "The remaining notes are on the crystal's structure and ground state.", "In a wide-gap oxide of Ti, V, Nb, Ta, Mo or W, the gap in r²SCAN is typically 0 to 15% below the measured edge of absorption, by our tests."], "structure": {"cell": {"a": 7.621, "b": 5.339, "c": 11.363, "beta": 104.45}, "sites": [["Y", "2e", 0, 0.182, 0.25], ["Y", "2f", 0.5, 0.2374, 0.25], ["Y", "4g", 0.2985, 0.3113, 0.9222], ["W", "4g", 0.221, 0.2469, 0.613], ["O", "4g", 0.0094, 0.1418, 0.8883], ["O", "4g", 0.1346, 0.3482, 0.4525], ["O", "4g", 0.2103, 0.4872, 0.2281], ["O", "4g", 0.2849, 0.037, 0.7712], ["O", "4g", 0.3516, 0.0208, 0.0702], ["O", "4g", 0.437, 0.4627, 0.6036]], "relaxed_in": "r²SCAN", "starting_structure": "a calculated one from the Materials Project"}, "values": {"has_imaginary_modes": false, "highest_frequency_cm-1": 857, "optical_frequencies_at_gamma_cm-1": [78, 79, 95, 96, 103, 105, 118, 127, 134, 140, 141, 143, 144, 144, 153, 156, 166, 168, 170, 172, 174, 179, 182, 187, 191, 197, 200, 202, 208, 215, 223, 225, 236, 239, 239, 244, 252, 255, 266, 268, 273, 280, 280, 285, 286, 289, 296, 296, 303, 308, 316, 324, 324, 336, 342, 352, 360, 363, 372, 378, 397, 397, 402, 404, 411, 423, 428, 443, 445, 454, 458, 462, 467, 474, 484, 498, 501, 520, 520, 521, 524, 549, 550, 561, 561, 576, 590, 591, 592, 593, 620, 622, 639, 644, 665, 669, 683, 691, 708, 725, 778, 833, 834, 836, 837], "highest_longitudinal_frequency_at_gamma_cm-1": 857, "frequencies_at_zone_boundary_cm-1": {"q = (0, 0, 1/2)": [50, 50, 53, 53, 88, 88, 92, 92, 115, 115, 120, 120, 140, 140, 143, 143, 150, 150, 163, 163, 169, 169, 176, 176, 181, 181, 185, 185, 197, 197, 212, 212, 216, 216, 239, 239, 240, 240, 252, 252, 265, 265, 270, 270, 278, 278, 284, 284, 294, 294, 304, 304, 317, 317, 330, 330, 339, 339, 350, 350, 375, 375, 399, 399, 407, 407, 415, 415, 430, 430, 444, 444, 451, 451, 467, 467, 494, 494, 505, 505, 522, 522, 524, 524, 556, 556, 566, 566, 584, 584, 593, 593, 618, 618, 644, 644, 655, 655, 691, 691, 699, 699, 770, 770, 833, 833, 841, 841], "q = (1/2, 0, 0)": [55, 66, 71, 75, 86, 92, 107, 107, 114, 119, 119, 124, 131, 135, 139, 142, 145, 149, 154, 156, 170, 173, 176, 182, 183, 190, 192, 196, 206, 207, 209, 221, 221, 222, 230, 232, 240, 241, 248, 259, 262, 265, 265, 270, 275, 277, 281, 285, 292, 295, 296, 302, 309, 310, 328, 329, 343, 344, 348, 362, 367, 370, 372, 384, 387, 414, 416, 417, 430, 440, 445, 456, 461, 466, 468, 476, 480, 495, 499, 501, 511, 521, 524, 537, 545, 550, 556, 563, 569, 589, 591, 619, 621, 622, 625, 635, 660, 662, 664, 680, 696, 713, 776, 799, 829, 831, 840, 857], "q = (1/2, 0, 1/2)": [61, 61, 80, 80, 87, 87, 102, 102, 120, 120, 127, 127, 136, 136, 137, 137, 149, 149, 156, 156, 162, 162, 171, 171, 187, 187, 195, 195, 198, 198, 215, 215, 228, 228, 238, 238, 245, 245, 249, 249, 261, 261, 268, 268, 278, 278, 287, 287, 293, 293, 301, 301, 313, 313, 325, 325, 346, 346, 354, 354, 370, 370, 375, 375, 399, 399, 418, 418, 432, 432, 447, 447, 466, 466, 473, 473, 485, 485, 505, 505, 515, 515, 540, 540, 545, 545, 558, 558, 569, 569, 607, 607, 622, 622, 637, 637, 654, 654, 673, 673, 711, 711, 792, 792, 829, 829, 847, 847], "q = (0, 1/2, 0)": [76, 82, 95, 100, 102, 107, 107, 109, 116, 118, 126, 129, 131, 133, 133, 136, 141, 143, 151, 157, 160, 172, 176, 185, 186, 191, 191, 194, 206, 209, 211, 212, 229, 230, 236, 237, 247, 248, 250, 251, 255, 258, 264, 276, 291, 294, 305, 305, 310, 312, 313, 318, 321, 322, 331, 334, 337, 350, 351, 360, 363, 366, 380, 380, 386, 390, 396, 424, 432, 434, 447, 448, 457, 461, 479, 480, 498, 501, 513, 521, 521, 526, 528, 531, 540, 545, 546, 551, 557, 570, 585, 593, 595, 608, 608, 668, 679, 681, 695, 698, 717, 723, 725, 737, 831, 833, 833, 835], "q = (0, 1/2, 1/2)": [82, 82, 96, 96, 100, 100, 108, 108, 116, 116, 122, 122, 133, 133, 134, 134, 151, 151, 159, 159, 164, 164, 174, 174, 186, 186, 199, 199, 208, 208, 211, 211, 224, 224, 240, 240, 247, 247, 249, 249, 262, 262, 272, 272, 294, 294, 307, 307, 311, 311, 315, 315, 324, 324, 325, 325, 350, 350, 352, 352, 364, 364, 375, 375, 388, 388, 420, 420, 425, 425, 441, 441, 471, 471, 476, 476, 496, 496, 516, 516, 519, 519, 526, 526, 541, 541, 558, 558, 565, 565, 588, 588, 606, 606, 622, 622, 690, 690, 700, 700, 717, 717, 731, 731, 833, 833, 834, 834], "q = (1/2, 1/2, 0)": [84, 87, 96, 104, 106, 107, 114, 114, 119, 123, 124, 130, 131, 133, 134, 139, 148, 156, 158, 163, 163, 173, 174, 175, 182, 191, 195, 199, 202, 202, 204, 210, 228, 231, 234, 237, 239, 250, 254, 263, 265, 270, 277, 283, 286, 296, 298, 301, 302, 307, 316, 319, 321, 321, 327, 336, 341, 358, 358, 361, 364, 364, 377, 382, 394, 397, 398, 404, 423, 431, 437, 462, 470, 471, 478, 486, 493, 504, 506, 509, 521, 527, 529, 530, 533, 534, 539, 541, 560, 580, 584, 589, 595, 611, 639, 642, 666, 678, 704, 710, 714, 717, 740, 742, 828, 831, 837, 843], "q = (1/2, 1/2, 1/2)": [88, 88, 95, 95, 103, 103, 110, 110, 124, 124, 128, 128, 137, 137, 143, 143, 152, 152, 159, 159, 164, 164, 170, 170, 185, 185, 199, 199, 203, 203, 211, 211, 232, 232, 239, 239, 241, 241, 253, 253, 273, 273, 278, 278, 289, 289, 301, 301, 307, 307, 316, 316, 324, 324, 325, 325, 353, 353, 359, 359, 364, 364, 385, 385, 392, 392, 405, 405, 417, 417, 458, 458, 469, 469, 474, 474, 498, 498, 509, 509, 523, 523, 526, 526, 534, 534, 555, 555, 559, 559, 588, 588, 612, 612, 629, 629, 672, 672, 713, 713, 715, 715, 740, 740, 829, 829, 840, 840]}, "dispersion_cm-1": {"(ζ, 0, 0)": {"ζ = 0": [0, 0, 0, 78, 79, 95, 96, 103, 105, 118, 127, 136, 140, 141, 143, 144, 144, "…", 778, 833, 834, 837, 857], "ζ = 1/4*": [33, 37, 66, 82, 82, 91, 97, 101, 105, 120, 122, 127, 137, 138, 140, 148, "…", 789, 830, 832, 839, 857], "ζ = 1/2": [55, 66, 71, 75, 86, 92, 107, 107, 114, 119, 119, 124, 131, 135, 139, 142, "…", 799, 829, 831, 840, 857]}, "(0, ζ, 0)": {"ζ = 0": [0, 0, 0, 78, 79, 95, 96, 103, 105, 118, 127, 134, 140, 141, 143, 144, 144, "…", 778, 833, 834, 836, 840], "ζ = 1/4*": [45, 55, 84, 91, 93, 99, 104, 111, 114, 117, 123, 125, 130, 138, 140, 140, "…", 759, 832, 834, 835, 837], "ζ = 1/2": [76, 82, 95, 100, 102, 107, 107, 109, 116, 117, 126, 129, 131, 133, 133, "…", 737, 831, 833, 833, 835]}, "(0, 0, ζ)": {"ζ = 0": [0, 0, 0, 78, 79, 96, 98, 103, 105, 118, 127, 138, 140, 141, 143, 144, 144, "…", 778, 833, 834, 837, 845], "ζ = 1/4*": [27, 27, 47, 69, 76, 85, 95, 106, 111, 123, 124, 127, 137, 140, 142, "…", 775, 833, 833, 838, 844], "ζ = 1/2": [50, 50, 53, 53, 88, 88, 92, 92, 115, 115, 120, 120, 140, 140, 143, 143, 150, 150, 163, 163, 169, 169, 176, 176, 181, 181, 185, 185, 197, 197, "…", 691, 691, 699, 699, 770, 770, 833, 833, 841, 841]}}, "density_of_states": {"bin_width_cm-1": 50, "percent_of_modes": [0, 4, 11, 10, 9, 9, 8, 7, 5, 6, 7, 6, 4, 4, 3, 1, 4, 0]}, "mean_frequency_cm-1": 366, "mean_frequency_by_element_cm-1": {"Y": 189, "W": 199, "O": 453}, "debye_temperature_of_the_mean_frequency_K": 703, "widest_gap_cm-1": 20, "branch_groups": [{"branches": 104, "range_cm-1": [0, 808], "kinetic_energy_percent": {"O": 65, "Y": 23, "W": 11}}, {"branches": 4, "range_cm-1": [828, 857], "kinetic_energy_percent": {"O": 98}}], "zero_point_energy_meV_per_atom": 68.1, "vibrational_free_energy_meV_per_atom": {"50 K": 68, "100 K": 67, "200 K": 58, "298 K": 42, "600 K": -42, "1000 K": -208}, "vibrational_entropy_J_per_K_mol_atoms": {"50 K": 1.0, "100 K": 4.3, "200 K": 12.0, "298 K": 18.8, "600 K": 33.7, "1000 K": 45.8}, "isochoric_heat_capacity_J_per_K_mol_atoms": {"50 K": 2.5, "100 K": 7.5, "200 K": 14.9, "298 K": 18.9, "600 K": 23.0, "1000 K": 24.2}, "isochoric_specific_heat_at_298_K_J_per_g_K": 0.371, "mean_on_site_force_constant_N_per_m": {"Y": 226, "W": 683, "O": 225}, "rms_displacement_along_one_axis_at_298_K_Å": {"Y": 0.065, "W": 0.054, "O": 0.077}, "rms_displacement_along_one_axis_at_0_K_Å": {"Y": 0.035, "W": 0.026, "O": 0.054}, "rms_displacement_by_axis_at_298_K_Å": {"Y": {"a": 0.068, "b": 0.064, "c": 0.064}, "W": {"a": 0.057, "b": 0.052, "c": 0.053}, "O": {"a": 0.079, "b": 0.077, "c": 0.074}}}, "measured": ["Measured: standard entropy 155 J/(mol K).", "Measured: standard entropy 155 J/(mol K), or 17.2 J/(K·mol of atoms)."], "ground_state": {"method": "r²SCAN", "program": "dft", "energy_above_hull_meV_per_atom": 0, "magnetic_order": "none"}, "notes_on_the_results": {"notes": ["The zone's boundary is listed only where a wave doubles the cell. The softest mode there has 44% of its kinetic energy on W, 39% on Y and 18% on O, and moves the atoms mostly along a."]}, "run_times": {"this_property": ["r²SCAN single point, 249 runs: from 13 s (36 atoms, 32 k-points) to 82 s (72 atoms, 16 k-points) on 16 vCPUs, summing to 2.3 h.", "r²SCAN DFPT permittivity and Born charges with their ground state (36 atoms, 18 k-points, further k-points of its own for the field's response): 28 s on 16 vCPUs (AMD EPYC).", "phonopy, phonon spectrum and thermal properties from given force constants (36 atoms): 10 s on 4 vCPUs (AMD EPYC).", "phonopy, phonon density of states from given force constants (36 atoms): 4 s on 4 vCPUs (AMD EPYC).", "phonopy, phonon dispersion from given force constants (36 atoms): 1 s on 4 vCPUs (AMD EPYC).", "Together these used 37 vCPU-hours."]}}